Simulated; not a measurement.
{"formula": "LaSc4", "space_group": "I4/m", "property": "relaxed structure and formation energy", "method": {"name": "r²SCAN", "program": "dft", "known_error": "On alloys and other crystals with few anions or none in our tests, it missed measured formation enthalpies by 0.05 eV per atom and volumes by 1.5% on average. Its competing phases and elements may have used any of our builds. Put on one zero, their energies agreed within 0.13 meV per atom in nine of ten, but about one magnetic run in fifty ended in another state."}, "notes": ["A learned potential took the relaxation's first steps, and DFT finished it. No distortion of lower symmetry was looked for, except any that an order of spins or orbitals brings, so the crystal may be unstable against one.", "The hull is built from a list of measured and predicted phases of these elements, in the same method. Most of those were relaxed by a learned potential and then loosely by DFT, which in a few left the potential's cell as it was.", "In our tests the cohesive energies of 22 transition metals missed by 0.4 eV per atom on average, and a compound carries its elements' errors in proportion.", "The states at the Fermi level are averaged over about 0.1 eV.", "The formation energy is relative to double hcp La and hcp Sc (ferromagnetic in r²SCAN, unlike the real metal; the moments lower that metal by about 40 meV per Sc atom).", "Our list of phases has no other structure of this formula, so none was compared."], "caution": "Some of these results are doubtful; see the notes after them.", "values": {"formation_energy_eV_per_atom": 0.117, "energy_above_hull_meV_per_atom": 117, "cohesive_energy_eV_per_atom": 3.89, "band_gap_eV": 0.0, "states_at_fermi_level_per_eV_per_atom": 1.52, "unenhanced_sommerfeld_coefficient_mJ_per_K2_per_mol_of_atoms": 3.58, "density_g_per_cm3": 3.91, "volume_Å3_per_atom": 27.07, "magnetic_order": "antiferromagnetic", "kind_of_order_is_decided_in_this_method": false, "net_moment_μB_per_formula_unit": 0.0, "dimensions_of_bonding": 3, "is_polar": false, "nearest_neighbours_Å": {"Sc–Sc": 3.24, "La–Sc": 3.33}, "neighbours": {"La": "12 Sc (4 at 3.33 and 8 at 3.41 Å) [cuboctahedron]", "Sc": "9 Sc at 3.24 to 3.47 Å and 3 La (1 at 3.33 and 2 at 3.41 Å) [cuboctahedron]"}, "lowest_mixture_of_other_formulas": [{"formula": "Sc", "share_of_atoms": 0.8}, {"formula": "La", "share_of_atoms": 0.2}], "energy_above_that_mixture_meV_per_atom": 117}, "structure": {"cell": {"a": 7.385, "c": 4.963}, "sites": [["La", "2a", 0, 0, 0], ["Sc", "8h", 0.1977, 0.4054, 0]], "relaxed_in": "r²SCAN", "before_relaxation": {"source": "a calculated one from the Alexandria database", "space_group": "I4/m", "cell": {"a": 7.463, "c": 4.786}, "sites": [["La", "2a", 0, 0, 0], ["Sc", "8h", 0.197, 0.4033, 0]]}}, "notes_on_the_results": {"notes": ["The magnetic order is undecided, since the lowest states are too close to rank with confidence. DFT often gives a metal weak moments that the real one lacks, so this one's may not be real."]}, "run_times": {"relaxation_and_ground_state": ["The learned potential PET-MAD, first guess at the structure, which DFT may not use (5 atoms): 14 s on 4 vCPUs (AMD EPYC).", "r²SCAN single point, 10 runs: from 8 s (5 atoms, 256 k-points, light settings) to 77 s (5 atoms, 640 k-points, spin-polarised) on 4 vCPUs (Intel Xeon), summing to 5.6 min.", "r²SCAN single point, 3 runs (spin-polarised): from 8 s (10 atoms, 128 k-points, light settings) to 88 s (5 atoms, 640 k-points) on 16 vCPUs, summing to 1.9 min.", "r²SCAN relaxation, 2 runs (5 atoms, 320 k-points, spin-polarised, 7 steps): 16 to 20 s each on 16 vCPUs (AMD EPYC).", "r²SCAN single point with band energies (10 atoms, 320 k-points, bands at 137 k-points, spin-polarised): 13 s on 16 vCPUs (AMD EPYC).", "Together these used 67 vCPU-minutes."]}}